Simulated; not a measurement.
{"material": "La2Ni2I", "space_group": "P-6m2 (187)", "method": "Plane-wave PAW DFT in our DFT code, on a perfect, fully ordered crystal, which may really be disordered, or stable only at another pressure or temperature. The main method, r²SCAN, relaxed it at 0 K within its space group, and searched its primitive cell for a lower electronic or magnetic state. Its Fermi surface is in r²SCAN, PBEsol, LAK (the meta-GGA of Lebeda, Aschebrock and Kümmel), HSE06 and r²SCAN with spin–orbit coupling, all from that structure and any moments, with no further search. Spin–orbit coupling is left out unless it's named. The interpolated bands were cut into sheets at a row of energies, for a thermal mean at 295 K, and Chambers's formula was summed over the electrons' semiclassical orbits on them, without magnetic breakdown. Except in any section on phonons, the scattering isn't calculated. Every state is assumed to have either the same mean free path λ or the same relaxation time, whose size then cancels from the weak-field Hall coefficient. In HSE06 and r²SCAN with spin–orbit coupling the sheets are the program's coarser ones, since the run with the usual ones failed. The Hall tensors for assumed scattering in HSE06 and r²SCAN with spin–orbit coupling, at 295 K, and any bands' parts of them, come instead from further runs, in which our own code summed the weak-field limit of Chambers's formula over the sheets' triangles, with no orbits. Those sheets were cut at the usual accuracy, though in HSE06 and r²SCAN with spin–orbit coupling without the program's optional refinement.", "definitions": "The Hall tensor R is that of E = (R B) × J, and is negative for electrons. Its mean is a third of its trace. The Hall density is 1/|eR|, from that mean, and counts the carriers only for a single round pocket. ρλ is the resistivity times an equal path, and its mean is that of the mean conductivity. The Hall mobility is the size of the mean R over the mean resistivity, so in an anisotropic metal it mixes directions. It's left out where the anisotropy is extreme, or puts it above the mobility for every choice of axes. The ballistic conductance is per area of the named plane. x lies along a, y in the plane of a and b, and z at right angles to both.", "tests": "Our tests, as shares of a Hall tensor's largest component (or of 0.5e-10 m³/C, if that is more), for assumed scattering: in the main method, finer meshes and sheets moved about 4,000 metals' tensors at 0 K by a median 0.3%, about one in 100 by over 10%, and the worst by 56%. Our own sum over the triangles stands in for the orbits where the usual sheets failed, where ρλ differs over tenfold between directions, or where the tensors at 0 and 295 K lie very far apart. In PBEsol, VASP with BoltzTraP2 repeated 131 cells of up to 8 atoms within a median 2.5% for equal paths and 5% for equal times, though a tenth were over about 20% off, and the worst 73%. The finer settings moved the mean transverse magnetoresistance at 100 T nm by a median 0.3% of itself and up to 20%, where it's over 0.001%. HSE06's k-mesh is twice as coarse as the others', and neither it nor the phonons' meshes were tested.", "lab_check": "Our Hall coefficients missed their lab check, which was fixed beforehand for equal paths. In 15 nonmagnetic compounds at room temperature, two of them silicides and none an aluminide, the main method's differed from the measured ones by a median 59%, with one sign wrong, and 5 of 14 elements' signs were wrong too. For equal times the compounds' differed by 57%, with no sign wrong. With the phonons' own scattering they differed by 39%, with no sign wrong, in the 14 that gave a value. Most of the measurements are of films or were read off figures, and three doubtful ones were left out. Other studies of three of our worst misses, which we looked for only afterwards, differ from those used by up to tenfold and lie nearer to ours, so these figures may overstate our errors up to twofold.", "doubts": ["Dispersion may matter to its structure, and was left out, so any weakly bound layers or chains may lie too far apart.", "Some of these results are doubtful; see the notes after them."], "with_the_phonons'_scattering": "Its phonons weren't calculated, so its stability is unchecked too.", "Hall_coefficient_at_295_K_for_assumed_scattering_1e-10_m3_C": {"r²SCAN": {"equal_mean_free_paths": {"field along a": -3.73, "field along c": 6.73, "mean": -0.244}, "equal_relaxation_times": {"field along a": -1.97, "field along c": 10.3, "mean": 2.12}}, "PBEsol": {"equal_mean_free_paths": {"field along a": -2.83, "field along c": 7.7, "mean": 0.684}, "equal_relaxation_times": {"field along a": -1.49, "field along c": 10.7, "mean": 2.57}}, "LAK": {"equal_mean_free_paths": {"field along a": -4.25, "field along c": 6.76, "mean": -0.579}, "equal_relaxation_times": {"field along a": -2.89, "field along c": 10.4, "mean": 1.54}}, "HSE06": {"equal_mean_free_paths": {"field along a": -1.92, "field along c": 7.14, "mean": 1.1}, "equal_relaxation_times": {"field along a": 2.48, "field along c": 10.5, "mean": 5.15}}, "r²SCAN with spin–orbit coupling": {"equal_mean_free_paths": {"field along a": -3.94, "field along c": 4.58, "mean": -1.1}, "equal_relaxation_times": {"field along a": -2.61, "field along c": 6.13, "mean": 0.302}}}, "its_mean_for_equal_paths": {"sign": "The methods disagree on its sign.", "range_across_methods_1e-10_m3_C": 2.2, "as_percent_of_their_mean_size": 300.0, "equal_times_give_the_opposite_sign_in": ["r²SCAN", "LAK", "r²SCAN with spin–orbit coupling"]}, "from_that_mean": {"HSE06": {"sign": "as of holes", "Hall_density_1e22_per_cm3": 5.68, "Hall_density_per_atom": 1.48, "Hall_mobility_for_each_nm_of_path_cm2_V_s": 0.444}}, "by_band_in_r²SCAN_for_equal_paths": {"about": "The bands near the Fermi level, upwards in energy, but for those with next to no part. Two that a screw axis sticks together on a face of the zone count as one.", "bands": [{"percent_of_the_conductivity": 12.4, "part_of_the_mean_Hall_coefficient_1e-10_m3_C": 3.11}, {"percent_of_the_conductivity": 74.6, "part_of_the_mean_Hall_coefficient_1e-10_m3_C": 2.38}, {"percent_of_the_conductivity": 12.9, "part_of_the_mean_Hall_coefficient_1e-10_m3_C": -5.74}]}, "magnetoresistance": {"about": "The rise of the resistivity in a field, in % and to no finer than 0.001, for equal paths. It depends only on the field times the path. A mean is over fields and currents along x, y and z. These values have no lab check.", "transverse_mean": {"r²SCAN": {"100 T nm": 2.3, "1000 T nm": 55.0}, "PBEsol": {"100 T nm": 2.3, "1000 T nm": 57.0}, "LAK": {"100 T nm": 2.3, "1000 T nm": 57.0}, "HSE06": {"100 T nm": 2.2, "1000 T nm": 49.0}, "r²SCAN with spin–orbit coupling": {"100 T nm": 2.0, "1000 T nm": 53.0}}, "longitudinal_mean": {"r²SCAN": {"100 T nm": 0.56, "1000 T nm": 11.0}, "PBEsol": {"100 T nm": 0.62, "1000 T nm": 12.0}, "LAK": {"100 T nm": 0.52, "1000 T nm": 11.0}, "HSE06": {"100 T nm": 0.84, "1000 T nm": 13.0}, "r²SCAN with spin–orbit coupling": {"100 T nm": 0.42, "1000 T nm": 11.0}}, "in_r²SCAN_at_100_T_nm": {"field along x": {"current along x": 0.4, "current along y": 0.77, "current along z": 1.5}, "field along y": {"current along x": 0.77, "current along y": 0.42, "current along z": 1.5}, "field along z": {"current along x": 4.6, "current along y": 4.6, "current along z": 0.84}}}, "Fermi_surface": {"r²SCAN": {"rho_lambda_1e-16_ohm_m2": {"along a": 17.2, "along c": 57.2, "mean": 22.4}, "mean_speed_1e5_m_s": 2.74, "ballistic_conductance_1e15_S_m2": {"(0001)": 0.159, "(10-10)": 0.392, "(11-20)": 0.384, "(10-11)": 0.376}}, "PBEsol": {"rho_lambda_1e-16_ohm_m2": {"along a": 17.5, "along c": 51.7, "mean": 22.4}, "mean_speed_1e5_m_s": 2.61, "ballistic_conductance_1e15_S_m2": {"(0001)": 0.173, "(10-10)": 0.386, "(11-20)": 0.38, "(10-11)": 0.373}}, "LAK": {"rho_lambda_1e-16_ohm_m2": {"along a": 17.0, "along c": 56.3, "mean": 22.1}, "mean_speed_1e5_m_s": 2.75, "ballistic_conductance_1e15_S_m2": {"(0001)": 0.159, "(10-10)": 0.396, "(11-20)": 0.388, "(10-11)": 0.381}}, "HSE06": {"rho_lambda_1e-16_ohm_m2": {"along a": 18.1, "along c": 96.3, "mean": 24.8}, "mean_speed_1e5_m_s": 3.7, "ballistic_conductance_1e15_S_m2": {"(0001)": 0.108, "(10-10)": 0.366, "(11-20)": 0.358, "(10-11)": 0.348}}, "r²SCAN with spin–orbit coupling": {"rho_lambda_1e-16_ohm_m2": {"along a": 18.3, "along c": 58.7, "mean": 23.7}, "mean_speed_1e5_m_s": 2.59, "ballistic_conductance_1e15_S_m2": {"(0001)": 0.155, "(10-10)": 0.37, "(11-20)": 0.361, "(10-11)": 0.355}}}, "at_0_K": {"Hall_coefficient_1e-10_m3_C": {"r²SCAN": {"equal_mean_free_paths": {"field along a": -3.73, "field along c": 7.66, "mean": 0.068}, "equal_relaxation_times": {"field along a": -1.84, "field along c": 10.6, "mean": 2.31}}}, "largest_change_of_a_component_with_finer_meshes_and_sheets_in_r²SCAN": {"equal_mean_free_paths": {"1e-10_m3_C": 0.002, "percent_of_the_largest_component": 0.0}, "equal_relaxation_times": {"1e-10_m3_C": 0.012, "percent_of_the_largest_component": 0.1}}}, "second_code": {"method": "VASP 6.6.1's PBEsol bands on the same structure, interpolated by BoltzTraP2 and summed at 295 K by our own code. That interpolation converges slowly where bands cross, so its values on a coarser mesh are given too.", "Hall_coefficient_1e-10_m3_C_from_2673_distinct_k_points": {"equal_mean_free_paths": {"field along a": -2.63, "field along c": 6.66, "mean": 0.468}, "equal_relaxation_times": {"field along a": -1.67, "field along c": 8.86, "mean": 1.84}}, "Hall_coefficient_1e-10_m3_C_from_1260_distinct_k_points": {"equal_mean_free_paths": {"field along a": -2.33, "field along c": 6.0, "mean": 0.446}, "equal_relaxation_times": {"field along a": -0.36, "field along c": 7.28, "mean": 2.19}}, "largest_difference_from_dft's_PBEsol_as_percent_of_its_largest_component": {"equal_mean_free_paths": 14.0, "equal_relaxation_times": 17.0}}, "copper_calculated_likewise": {"Hall_coefficient_at_295_K_1e-10_m3_C": {"with_the_phonons'_scattering": {"r²SCAN": -0.399, "PBEsol": -0.389, "RPBE": -0.477}, "equal_mean_free_paths": {"r²SCAN": -0.357, "PBEsol": -0.358, "LAK": -0.35, "HSE06": -0.375}, "equal_relaxation_times": {"r²SCAN": -0.452, "PBEsol": -0.453, "LAK": -0.444, "HSE06": -0.472}}, "transverse_magnetoresistance_at_100_T_nm_percent": {"r²SCAN": 0.027, "PBEsol": 0.027, "LAK": 0.027, "HSE06": 0.028}}, "structure_in_r²SCAN": {"conventional_cell": {"lengths_A": [4.1206, 4.1206, 8.8797], "angles_deg": [90.0, 90.0, 120.0]}, "primitive_vectors_A": [[4.1206, 0.0, 0.0], [-2.0603, 3.5685, 0.0], [0.0, 0.0, 8.8797]], "fractional_sites": [["La", 0.0, 0.0, 0.2077], ["La", 0.0, 0.0, 0.7923], ["Ni", 0.3333, 0.6667, 0.0], ["Ni", 0.6667, 0.3333, 0.0], ["I", 0.3333, 0.6667, 0.5]]}, "notes_on_the_results": {"doubts": ["In HSE06 the program warned of a possible lower state, with a gap or unpaired spins, though true metals can get that warning too. None was searched for.", "The mean Hall coefficient's sign depends on the scattering: r²SCAN's for equal paths is the opposite of that for equal times, and so may be wrong.", "In r²SCAN its bands' parts of the mean Hall coefficient for equal paths nearly cancel, so unequal scattering could change even its sign.", "In r²SCAN its ρλ differs 3.3-fold between directions, so a polycrystal's Hall coefficient can lie far from this mean."]}, "run_times": ["r²SCAN relaxation of the crystal, with a search for lower electronic states, in our DFT code (5 atoms): 93 s on 32 vCPUs (AMD EPYC).", "r²SCAN Fermi sheets at 295 K, with their orbits in a magnetic field, in our DFT code (5 atoms): 254 s on 16 vCPUs (AMD EPYC).", "r²SCAN Fermi sheets at 0 K, with their orbits in a magnetic field, in our DFT code, 2 runs (5 atoms): 24 to 77 s each on 16 vCPUs (AMD EPYC, Intel Xeon).", "PBEsol Fermi sheets at 295 K, with their orbits in a magnetic field, in our DFT code (5 atoms): 182 s on 16 vCPUs (AMD EPYC).", "LAK Fermi sheets at 295 K, with their orbits in a magnetic field, in our DFT code (5 atoms): 386 s on 16 vCPUs (AMD EPYC).", "HSE06 Fermi sheets at 295 K, with their orbits in a magnetic field, in our DFT code, in which at least one calculation stopped for want of memory: 90 s on 16 vCPUs (AMD EPYC).", "HSE06 Fermi sheets at 295 K, with their orbits in a magnetic field, in our DFT code (5 atoms): 49 s on 16 vCPUs (AMD EPYC).", "r²SCAN with spin–orbit coupling Fermi sheets at 295 K, with their orbits in a magnetic field, in our DFT code, in which at least one calculation stopped for want of memory: 495 s on 16 vCPUs (Intel Xeon).", "r²SCAN with spin–orbit coupling Fermi sheets at 295 K, with their orbits in a magnetic field, in our DFT code (5 atoms): 188 s on 16 vCPUs (Intel Xeon).", "HSE06 Fermi sheets at 295 K, for the sum over their triangles, in our DFT code (5 atoms): 192 s on 16 vCPUs (Intel Xeon).", "r²SCAN with spin–orbit coupling Fermi sheets at 295 K, for the sum over their triangles, in our DFT code, in which at least one calculation stopped for want of memory: 89 s on 16 vCPUs (AMD EPYC).", "r²SCAN with spin–orbit coupling Fermi sheets at 295 K, for the sum over their triangles, in our DFT code (5 atoms): 159 s on 32 vCPUs (Intel Xeon)."]}